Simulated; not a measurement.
{"formula": "SrPa4O10", "space_group": "I4/mmm", "property": "orbital make-up of the electronic states", "method": {"name": "r²SCAN, with Löwdin's projections of the states", "program": "our DFT code", "known_error": "In our tests on 61 crystals, our DFT code and VASP agreed within 0.05 eV on a centre and 1 point on a share nine times in ten, but another choice of orbitals often changes a share by 10 to 60% of itself, and typically moves a centre by 0.1 eV, or by 0.3 for an early metal's d and 0.7 for a metal's p."}, "notes": ["Our DFT code projects the states on free atoms' orbitals, made orthogonal by Löwdin's method, and our own script averages over energy, so counts and shares are approximate.", "A shell's centre is the mean energy of the middle 80% of its filled states, over all its element's atoms, and its marks are the means around their 10% and 90% points. Its count includes its share of the bonds, so a formally empty shell has one too.", "What a shell has below the lowest energy that is counted, as in the 2s bands of N, O and F, is left out, so its count can be short.", "Energies are from the Fermi level, and states are counted down to −12 eV. A shell may have gaps between its marks, so its centre is a mean and needn't be a level. Weight in a distant band can pull a mark far out, and the centre too.", "In reality the 5f states of Pa are much changed by spin–orbit coupling and by correlation, which are left out, so their figures are only a rough guide.", "Densities of states are of both spins, and are converged to about 5%, except beside narrow peaks and in dips. Those at the Fermi level are averaged over about 0.1 eV, so beside a steep edge they take in its tail.", "The rest of the states lies in shells that aren't named, such as most elements' outer s, or in no orbital, as between the atoms. Most metals' empty p shells aren't projected on, so their neighbours' counts and shares take in part of that weight.", "The empty d shell of Sr is projected on for the shares, and not for the counts.", "The d shells of Sr and Pa are wide enough to take in part of the neighbours' states, so their weight in the filled states and at the Fermi level can be too high.", "The remaining notes are on the crystal's structure and ground state.", "Few compounds of Pa have been made, so a missing competing phase is likelier than usual.", "A partly filled 5f shell has several states in r²SCAN, and a calculation can end in one that is up to 0.1 eV per atom above the lowest, with another gap and another ranking of the magnetic orders.", "r²SCAN can give a metal moments that are too large, or that the real one lacks, and can choose the wrong order."], "caution": "The crystal's structure or ground state is in some doubt; see the notes after the results.", "structure": {"cell": {"a": 3.843, "c": 27.85}, "sites": [["Sr", "2a", 0, 0, 0], ["Pa", "4e", 0, 0, 0.2001], ["Pa", "4e", 0, 0, 0.4012], ["O", "4d", 0, 0.5, 0.25], ["O", "8g", 0, 0.5, 0.0593], ["O", "8g", 0, 0.5, 0.1535]], "relaxed_in": "r²SCAN", "starting_structure": "a calculated one from the Alexandria database"}, "values": {"filled_shells": {"Pa 6d": {"electrons_per_atom": 1.5, "centre_eV": -6.67, "lower_mark_eV": -7.8, "upper_mark_eV": -4.9}, "Pa 5f": {"electrons_per_atom": 1.6, "centre_eV": -3.96, "lower_mark_eV": -6.5, "upper_mark_eV": -0.2}, "O 2p": {"electrons_per_atom": 4.7, "centre_eV": -5.56, "lower_mark_eV": -7.4, "upper_mark_eV": -4.1}}, "states_at_the_fermi_level_per_eV_per_atom": 0.34, "mean_states_per_eV_per_atom_in_ranges_from_the_fermi_level": {"−1.5 to 0 eV": 0.089, "−0.3 to 0 eV": 0.26, "0 to 0.3 eV": 0.92, "0 to 1.5 eV": 1.98}, "shares_at_the_fermi_level_percent": {"Pa 5f": 90, "Pa 6d": 4, "O 2p": 3, "Sr 4d": 2, "the rest": 1}, "states_at_the_fermi_level_per_eV_per_atom_of_its_element": {"Sr 4d": 0.078, "Pa 6d": 0.056, "Pa 5f": 1.14, "O 2p": 0.015}}, "ground_state": {"method": "r²SCAN", "program": "our DFT code", "energy_above_hull_meV_per_atom": 29, "magnetic_order": "ferromagnetic", "kind_of_order_is_decided_in_this_method": false}, "notes_on_the_results": {"notes": ["Within 1.5 eV of the Fermi level the density of states, per eV and atom and averaged over about 0.1 eV, is highest (2.83) at +1.00 eV. It stays above half of that from +0.28 to +1.48 eV. Unaveraged, it is under 0.002, as in a gap or a very light band, from about −2.83 to −0.48 eV.", "The remaining notes are on the crystal's structure and ground state.", "Another structure of this formula, one built by analogy with a form of MgPa₄O₁₀, in space group I4/m, lies 25 meV per atom below the crystal.", "The ground state's moments on protactinium are the spins alone, without the orbital moments that spin–orbit coupling brings. The real moments on protactinium, and their order, may be quite different, or they may vanish.", "The magnetic order is undecided, since the lowest states are too close to rank with confidence.", "The ground state's Fermi level lies about 0.5 eV above a gap of about 2.3 eV, with 2 electrons between them for every 15 atoms. r²SCAN puts the filled 5f levels of protactinium too high and the empty ones too low, which can close a gap, and then makes its magnetic order unreliable. Such salts are usually insulators, so the real crystal may well have a gap.", "Spin–orbit coupling takes the ground state's density of states at the Fermi level from 0.34 to 0.66 per eV per atom. So large a change may come from a sharp peak, and is then unreliable.", "Spin–orbit coupling takes the ground state's largest spin moment from 0.54 to 0.35 μB."]}, "run_times": {"this_property": ["Our DFT code, r²SCAN single point with density of states, 2 runs (15 atoms, 9×9×9 k-mesh, 17×17×17 k-mesh for the density of states, spin-polarised): 2.7 to 3.4 min each on 16 vCPUs (Intel Xeon).", "Of these, the runs added for the analysis of the shells (methods run: r²SCAN) used 54 vCPU-minutes.", "Of these, the runs added for the analysis of the Fermi level (methods run: r²SCAN) used 43 vCPU-minutes.", "A calculation may also rest on runs that weren't added for it."]}}